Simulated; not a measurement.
{"formula": "In3AlN4", "space_group": "Cm", "property": "self-trapping of a carrier as a small polaron", "of": {"carrier": "hole"}, "method": {"name": "r²SCAN supercell at one k-point, searched from several distortions in PBEsol, with the carrier's self-interaction avoided by taking its energy from an orbital of the distorted, neutral cell and its forces from a run with a twentieth of it", "program": "VASP 6.6.1, with our DFT code for the permittivities", "known_error": "In 34 cases in oxides and halides, of which only three were free holes, it agreed with measurement on whether a carrier traps itself."}, "notes": ["Only a few of the crystal's bonds and sites were distorted, so a trap elsewhere isn't ruled out."], "values": {"trapping_energy_eV": 0.0}, "structure": {"cell": {"a": 12.596, "b": 3.421, "c": 5.952, "beta": 117.86}, "sites": [["In", "2a", 0, 0, 0], ["In", "2a", 0.2424, 0, 0.9055], ["In", "2a", 0.4867, 0, 0.4897], ["Al", "2a", 0.7442, 0, 0.4169], ["N", "2a", 0.1964, 0, 0.2227], ["N", "2a", 0.4326, 0, 0.0973], ["N", "2a", 0.6818, 0, 0.6555], ["N", "2a", 0.9157, 0, 0.5901]], "relaxed_in": "r²SCAN", "starting_structure": "an ordered model of a disordered alloy, made by putting other elements into a structure from the Materials Project or the Crystallography Open Database and relaxing it with the learned potential PET-OMat"}, "ground_state": {"method": "r²SCAN", "program": "our DFT code", "energy_above_hull_meV_per_atom": 69, "magnetic_order": "none"}, "notes_on_the_results": {"notes": ["The supercell has 72 atoms, and its images lie 10.3 Å apart. In that cell, at one mean-value k-point, away from Γ, VASP relaxed four starting distortions with PBEsol, in which none bound the hole, and then the likeliest of them with r²SCAN. In r²SCAN, at that k-point, the undistorted cell's highest filled orbital is 80% on N and 20% on In, counting only what lies within spheres about the atoms.", "No self-trapped hole was found. From the likeliest starting structure it spread too far to count as localised in both functionals, even when the forces that it exerts on the atoms were artificially increased. So the trapping energy is given as 0. A large polaron, wider than the cell, isn't ruled out.", "A starting distortion around a single atom was calculated for N and In, and for no other element. A lower state may have been missed, since the starting structures covered two of the four sites of N and two of the three sites of In.", "The remaining notes are on the crystal's structure and ground state.", "At its size, the gap in r²SCAN is typically 20 to 40% too narrow, by our tests, and can be under half the real one."]}, "run_times": {"this_property": ["Our DFT code, r²SCAN single point (8 atoms, 80 k-points): 5 s on 4 vCPUs (AMD EPYC).", "Our DFT code, r²SCAN DFPT Γ-point phonons, permittivity and Born charges with their ground state (8 atoms, 384 k-points, 384-point k-mesh for the density and further k-points of its own for the field's response): 61 s on 16 vCPUs (AMD EPYC).", "pydefect, finite-size charge corrections: 2 s on 4 vCPUs (Intel Xeon)."]}}